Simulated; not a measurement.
{"formula": "HfCu", "space_group": "P4mm", "property": "Bader charges", "method": {"name": "r²SCAN, with Bader's analysis of the density", "program": "our DFT code", "known_error": "In our tests on over 100 crystals, our DFT code's and VASP's mean charges of an element differed by 0.01 e in the median, and by about 0.3 e at most, in perchlorates, where our DFT code's match a calculation with all the electrons."}, "notes": ["Sites are numbered by element in the order of the structure's list, and are given only where an element's atoms differ by 0.05 e or more.", "A Bader charge is not an oxidation state: in a salt it's usually smaller, and in an alloy it also counts how the atoms share the space.", "Our own script averages the atoms' charges, and gives any maximum of the density on a bond between two like atoms of a non-metal or metalloid to those atoms.", "Electrons between the atoms, as in an electride, count as an atom's unless the density has a maximum there.", "The values leave out spin–orbit coupling."], "caution": "The crystal's structure or ground state is in some doubt; see the notes after the results.", "structure": {"cell": {"a": 3.224, "c": 9.661}, "sites": [["Hf", "1a", 0, 0, 0], ["Hf", "1a", 0, 0, 0.3422], ["Hf", "1b", 0.5, 0.5, 0.5536], ["Cu", "1a", 0, 0, 0.7169], ["Cu", "1b", 0.5, 0.5, 0.1623], ["Cu", "1b", 0.5, 0.5, 0.8423]], "relaxed_in": "r²SCAN", "starting_structure": "a calculated one from the Alexandria database"}, "values": {"mean_charges_e": {"Hf": 0.98, "Cu": -0.89}, "charges_of_unlike_sites_e": {"Hf1": 1.36, "Hf2": 0.73, "Hf3": 0.86, "Cu1": -0.73, "Cu2": -1.22, "Cu3": -0.73}, "mean_basin_volumes_Å3": {"Hf": 16.6, "Cu": 16.4}, "electrons_outside_the_atoms_per_formula_unit": 0.09}, "ground_state": {"method": "r²SCAN", "program": "our DFT code", "energy_above_hull_meV_per_atom": 44, "magnetic_order": "antiferromagnetic", "kind_of_order_is_decided_in_this_method": false}, "notes_on_the_results": {"notes": ["The density has maxima away from the nuclei, whose 0.09 electrons per formula unit belong to no atom.", "The remaining notes are on the crystal's structure and ground state.", "Another structure of this formula, one built by analogy with a form of HfAu, in space group P4/nmm, lies 20 meV per atom below the crystal.", "The magnetic order is undecided, since the lowest states are too close to rank with confidence. DFT often gives a metal weak moments that the real one lacks, so this one's may not be real."]}, "run_times": {"this_property": ["Our DFT code, r²SCAN single point with Bader charges (12 atoms, 484 k-points, spin-polarised): 1.8 min on 16 vCPUs (Intel Xeon)."]}}